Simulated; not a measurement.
{"formula": "KV3Sb5", "space_group": "P6/mmm", "property": "magnetic moments under pressure", "method": {"name": "r²SCAN+rVV10, from cells of slightly less and more volume with the shape and atoms relaxed, at 0 K", "program": "dft", "known_error": "In our tests of r²SCAN on three strongly magnetic metals, the net moment's fall with pressure was within 12% of the measured one in two of them, but three times too small in YFe₂, and in 29 crystals whose d ln m/d ln V was 1 or more, another meta-GGA found no magnetic order in half, and typically differed by a factor of two in the rest."}, "notes": ["The values leave out spin–orbit coupling.", "The remaining notes are on the crystal's structure and ground state.", "A non-collinear magnetic order, of which none was calculated, may be lower.", "r²SCAN+rVV10 can give a metal moments that are too large, or that the real one lacks, and can choose the wrong order."], "caution": "The crystal's structure or ground state is in some doubt; see the notes after the results.", "structure": {"cell": {"a": 5.446, "c": 9.036}, "sites": [["K", "1a", 0, 0, 0], ["V", "3g", 0.5, 0, 0.5], ["Sb", "1b", 0, 0, 0.5], ["Sb", "4h", "1/3", "2/3", 0.2465]], "relaxed_in": "r²SCAN+rVV10", "starting_structure": "a calculated one from the Open Quantum Materials Database"}, "values": {"log_moment_slope_with_log_volume": 1.03, "hydrostatic_bulk_modulus_GPa": 28.4}, "ground_state": {"method": "r²SCAN+rVV10", "program": "dft", "energy_above_hull_meV_per_atom": 25, "magnetic_order": "ferrimagnetic", "kind_of_order_is_decided_in_this_method": false}, "notes_on_the_results": {"notes": ["With 2% less and more volume (steps of 0.02 in ln V), and the shape and atoms relaxed, in the same magnetic order, the pressure changes by +0.61 and −0.52 GPa, which is a bulk modulus of 28.4 GPa. Each 1% of volume changes a by 0.12% and c by 0.77%.", "The integral of the spin density's size, which is 0.41 μB per atom, changes by −2.14% when squeezed and by +1.98% when stretched, so d ln m/d ln V is 1.03. The net moment changes by −0.011 and +0.013 μB per formula unit.", "The remaining notes are on the crystal's structure and ground state.", "The magnetic order is undecided, since most of the net moment is that of V spins, alone or in chains or layers, on which the other spins' couplings largely cancel, and no order was obtained that differs only in that these alternate.", "In its magnetic order, a distortion strains the crystal by up to 0.5% and shifts atoms by up to 0.01 Å, which is averaged out in the structure that is given."]}, "run_times": {"this_property": ["r²SCAN+rVV10 relaxation in a fixed cell, 6 runs (9 atoms, 384 k-points, spin-polarised): from 28 s (2 steps) to 43 s (3 steps) on 16 vCPUs (AMD EPYC), summing to 3.2 min."]}}